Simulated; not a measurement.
{"formula": "MgPd6Bi", "space_group": "P4/mmm", "property": "electric field gradients and quadrupole couplings", "method": {"name": "r²SCAN", "program": "our DFT code", "known_error": "In our tests on 74 crystals, 83 quadrupole couplings of various elements lay typically 10% from the measured ones, and within 25% four times in five, though small ones can be far off."}, "notes": ["The gradients are for atoms at rest. Vzz is the tensor's principal value of largest size. A coupling is the size of eQVzz/h, for the isotope's tabulated quadrupole moment Q (Stone, IAEA, INDC(NDS)-0833, 2021, and for Bi arXiv:2503.19488). A site's number counts its element's sites in the structure's order. The gradients are calculated with harder PAW data than usual, which can change the gradients at elements other than Bi by about a tenth.", "Spin–orbit coupling is left out, which can move the gradients at and beside Bi. In our tests it moved some heavy elements' by next to nothing, and Bi's in Bi₂Se₃ by over half."], "caution": "Some of these results are doubtful; see the notes after them.", "structure": {"cell": {"a": 5.653, "c": 4.05}, "sites": [["Mg", "1a", 0, 0, 0], ["Pd", "2f", 0, 0.5, 0], ["Pd", "4k", 0.2438, 0.2438, 0.5], ["Bi", "1c", 0.5, 0.5, 0]], "relaxed_in": "r²SCAN", "starting_structure": "a calculated one from the Alexandria database"}, "values": {"sites": {"Mg": {"Vzz_1e21_V_per_m2": -0.3, "asymmetry": 0.0, "isotope": "25Mg", "quadrupole_coupling_size_MHz": 1.44, "highest_NQR_line_MHz": 0.432}, "Pd1": {"Vzz_1e21_V_per_m2": -8.14, "asymmetry": 0.87, "isotope": "105Pd", "quadrupole_coupling_size_MHz": 130, "highest_NQR_line_MHz": 35.1}, "Pd2": {"Vzz_1e21_V_per_m2": -6.71, "asymmetry": 0.16, "isotope": "105Pd", "quadrupole_coupling_size_MHz": 107, "highest_NQR_line_MHz": 32.0}, "Bi": {"Vzz_1e21_V_per_m2": 2.06, "asymmetry": 0.0, "Vzz_axis": "along c", "isotope": "209Bi", "quadrupole_coupling_size_MHz": 21.0, "highest_NQR_line_MHz": 3.51}}}, "ground_state": {"method": "r²SCAN", "program": "our DFT code", "energy_above_hull_meV_per_atom": 0, "magnetic_order": "none"}, "notes_on_the_results": {"notes": ["At Bi, a coarser mesh of k-points changes the gradient by 24%.", "By Löwdin's projections, Bi's p orbital along the axis of Vzz holds 0.98 electrons, and the two across it 1.00 each on average. These counts move charge from anions to cations, so they compare only between sites with like neighbours, and to about 0.03 electron. In our tests an imbalance of under 0.2 electron followed the gradient poorly.", "The gradient at Pd1 and Pd2 is what is left of large parts that cancel. In our repeats of gradients over 0.3 × 10²¹ V/m² that passed our other checks, our DFT code's and VASP's sizes differed by over a quarter at 3 of 36 sites of Pd and 12 of 55 of Pt.", "At Mg, Pd1 and Pd2, a coarser mesh of k-points may change the gradient by up to a quarter, or by 0.04 × 10²¹ V/m² where it is small.", "Where the asymmetry is near 1, Vzz's sign and axis say little."]}, "run_times": {"this_property": ["Our DFT code, r²SCAN single point with electric field gradients (8 atoms, 3,146 k-points, 800 eV cutoff): 35 s on 16 vCPUs (AMD EPYC).", "Our DFT code, r²SCAN single point with electric field gradients (8 atoms, 1,408 k-points, 800 eV cutoff): 57 s on 4 vCPUs (AMD EPYC).", "Our DFT code, r²SCAN single point (8 atoms, 686 k-points): 24 s on 4 vCPUs (AMD EPYC).", "Together these used 15 vCPU-minutes."]}}